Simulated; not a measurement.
{"property": "migration barrier, by several methods", "host": "TiO2", "host_structure": "rutile", "defect": "interstitial H", "charge": 1, "unpaired_electrons": 0, "definition": "The highest point of the lowest path that was found on which the guest can travel without end in at least one direction, counted from the defect's lowest form (a form is a relaxed local minimum), at a fixed charge and spin. As for diffusion in equilibrium, the path needn't pass through that form, though a guest that starts there has to get out of it first. The guest may take a host atom's site while that atom stays beside it (within 3.3 Å for the lowest form, unless the path has a lower one, and about 4.5 Å on the way, or 0.3 Å more in the larger cell). It leaves out the energy to form the defect, and any trapping at others. That path is r²SCAN's, for travel along [0 0 1]. A rough first look in r²SCAN tried the charges +1 and −1, and set aside −1, for which it had no lowest form that held its carriers. This one was taken as the only one left. It needn't be the stable one at a given Fermi level.", "in_every_method": "The structures are r²SCAN's, in fixed supercells on the host's r²SCAN lattice, and the other methods' values are at those. A method shares the doubts of those that it builds on. There is no zero-point, thermal or spin–orbit term, and the two functionals have no added dispersion term. The values are for supercells with no spin polarisation, and a state with opposite moments on two parts of the defect can be lower. A charged cell has a uniform background, and no correction, which would nearly cancel in a barrier.", "check_against_measurements": "The only measured barriers of interstitials in oxides were of H, Li and He in TiO₂, SnO₂ and In₂O₃. The methods agreed far better with each other than with those. The search can miss a lower form or path, which no later method would mend, and a measured barrier can include trapping or be along a harder direction.", "methods": [{"method": "r²SCAN", "program": "dft", "how": "Plane-wave PAW DFT, on the host's r²SCAN lattice, with the supercell fixed and all atoms free. Forms were relaxed from many starts and joined by climbing-image elastic bands, in r²SCAN at 420 eV, in 72 sites with one mean-value k-point. The search then went on from its low forms and hops in 270 sites with one mean-value k-point. In all it took 64 relaxations and 40 bands in r²SCAN. r²SCAN's barrier is from single points on the deciding structures, at 520 eV with 2×2×2 k-points. Those runs were made earlier, and aren't among the times below.", "known_error": "It missed 5 measured barriers in oxides by 0.42 eV on average (at worst 1.16 too low).", "doubts": ["Some of these results are doubtful; see the notes after them."], "barrier_eV": 0.69, "notes_on_the_results": {"doubts": ["The test that the top is a first-order saddle didn't settle."]}}, {"method": "HSE06", "program": "dft", "how": "r²SCAN's value, plus the change from r²SCAN to HSE06 in self-consistent single points, in 72 sites at 520 eV with one mean-value k-point.", "known_error": "It missed 5 measured barriers in oxides by 0.44 eV on average (at worst 1.17 too low).", "barrier_eV": 0.73}, {"method": "RPA+ on r²SCAN's orbitals", "program": "dft", "how": "r²SCAN's value, plus the change from r²SCAN to exact exchange with random-phase correlation and a local short-range correction, evaluated once on r²SCAN's orbitals. That is for the whole cell of 72 sites at 500 eV, without the cores' correlation, at the one k-point (½, ½, 0).", "known_error": "It missed 5 measured barriers in oxides by 0.47 eV on average (at worst 1.16 too low). Another k-point moved its change by up to 0.24 eV in a test with a small gap, and by 0.03 or less in four others.", "barrier_eV": 0.78, "each_run_with_its_scf": ["43.6 minutes on 32 vCPUs, with 17 GiB", "22.5 minutes on 32 vCPUs, with 17 GiB"]}, {"method": "RPA+ on HSE06's orbitals", "program": "dft", "how": "HSE06's value, plus the change from HSE06 to exact exchange with random-phase correlation and a local short-range correction, evaluated once on HSE06's orbitals. That is for the whole cell of 72 sites at 500 eV, without the cores' correlation, at the one k-point (½, ½, 0).", "known_error": "It missed 5 measured barriers in oxides by 0.47 eV on average (at worst 1.16 too low). Other k-points moved its change by up to 0.05 eV in five hops in Si and Ge.", "barrier_eV": 0.78, "each_run_with_its_scf": ["31.4 minutes on 32 vCPUs, with 22 GiB", "47.8 minutes on 32 vCPUs, with 22 GiB"]}, {"method": "CCSD(T) embedded in RPA+", "program": "dft", "how": "The value in RPA+ on HSE06's orbitals, plus the change when coupled cluster with singles, doubles and perturbative triples replaces it for 40 electrons on and around 1 H, 4 O and 1 Ti, in the same cell and at the same k-point. It keeps about 8 to 11 virtual natural orbitals for each occupied one, with an MP2 correction for more. The rest of the crystal stays in RPA+.", "known_error": "It missed 5 measured barriers in oxides by 0.46 eV on average (at worst 1.13 too low). A larger region or more virtual orbitals moved it by up to 0.03 eV in five simple closed-shell hops.", "barrier_eV": 0.75, "each_run_with_its_scf_and_rpa": ["42.8 minutes on 32 vCPUs, with 22 GiB", "62.5 minutes on 32 vCPUs, with 22 GiB"]}], "warnings_in_those_runs": {"correlation_precision": "With these settings, the correlated method runs partly below double precision."}, "structures": {"about": "r²SCAN's places in the smaller cell, in Å, of the atoms near the change, at the minimum and then at the saddle, where like atoms are paired by nearness. The saddle needn't lie beside the minimum, so the arrows needn't show a single hop, and an atom's periodic image may be nearer to the guest than the place that is shown. A star marks CCSD(T)'s region.", "unit_cell_ang": [[4.597, 0.0, 0.0], [0.0, 4.597, 0.0], [0.0, 0.0, 2.953]], "supercell_ang": [[9.194, 0.0, 0.0], [0.0, 9.194, 0.0], [4.597, 4.597, 8.86]], "atoms": ["H* 0.00 0.00 0.00 → -0.27 0.42 0.68", "O* -0.77 -0.61 0.00 → -0.81 -0.54 0.08", "O* -0.47 1.60 1.47 → -0.37 1.43 1.36", "O* 1.78 1.02 0.00 → 1.88 1.08 -0.02", "Ti* -1.95 0.24 1.54 → -2.13 0.19 1.53", "O* -0.47 1.60 -1.48 → -0.46 1.60 -1.49", "O 1.36 -1.26 1.47 → 1.35 -1.22 1.49", "O 1.36 -1.26 -1.48 → 1.35 -1.22 -1.49", "Ti 0.45 -2.33 0.00 → 0.43 -2.17 0.02", "Ti 0.45 2.61 -0.01 → 0.46 2.64 -0.03", "Ti -1.95 0.24 -1.55 → -1.79 0.23 -1.50", "O -0.96 -0.70 2.94 → -1.00 -0.71 2.95", "O -2.76 1.05 0.00 → -2.79 1.07 -0.01", "Ti 0.44 2.40 2.92 → 0.47 2.35 2.96", "Ti 2.72 0.15 1.45 → 2.78 0.16 1.45", "Ti 2.72 0.15 -1.47 → 2.69 0.21 -1.47", "O 1.83 1.07 2.94 → 1.85 1.07 2.94", "O -0.96 -0.70 -2.95 → -0.97 -0.70 -2.95"]}, "run_times": ["r²SCAN single point, in the DFT code, 2 runs (73 atoms): 7 to 8 s each on 16 vCPUs (AMD EPYC).", "HSE06 single point, in the DFT code, 2 runs (73 atoms): 30 to 43 s each on 16 vCPUs (AMD EPYC).", "RPA+ single point, in the DFT code, 4 runs (73 atoms): 1,354 to 2,871 s each on 32 vCPUs (Intel Xeon).", "CCSD(T) within RPA+ single point, in the DFT code, 2 runs (73 atoms): 2,568 to 3,751 s each on 32 vCPUs (Intel Xeon)."]}